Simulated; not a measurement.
{"material": "amorphous Nd₀.₇Hf₀.₃O₁.₆₅ on GaN", "family": "amorphous insulators on GaN and silicon carbide", "design": {"channel": "GaN", "host": "Nd", "guest": "Hf", "share": 0.3, "nitrogen": 0}, "what": "one periodic stack of amorphous Nd₀.₇Hf₀.₃O₁.₆₅ and GaN(0001), with two interfaces", "formula": "Ga120Hf11Nd26H18N120O70", "method": "Quenched from the melt with the learned potential PET-MAD, and partly relaxed in r²SCAN (our DFT code) with the channel's inner planes held. The barriers use this stack's line-up, HSE06 edges for the channel, and dielectric-dependent PBE0 edges for the vibrating glass. The channel is two mirrored halves, whose backs are capped with hydrogen and face each other across a gap.", "check_against_measurements": {"summary": "Barriers for holes were compared with 18 photoemission values from three groups, mostly of simple oxides on GaN. A change of insulator within one group's values was 0.63 eV off, against 1.03 eV for predicting no change, but among the metal oxides alone it was hardly better than predicting no change. Barriers for electrons failed the same check (1.6 eV off, no better than no change), and oxynitrides, the interface's own dipole and the other properties are unchecked.", "properties": {"barrier for holes": {"bar": "missed, with an error in a change of 0.63 eV, where 0.5 was allowed and predicting no change gives 1.03", "least_change_taken_as_resolved": "0.65 eV"}}, "failed": {"barrier for electrons": "an error in a change of 1.63 eV, against a bar of 0.50 and 1.60 for predicting no change"}}, "known_limit": "Against 12 measured cases on GaN and SiC, ten of this method's conduction edges were within about 0.8 eV, as often high as low. MgO's was about 3 eV too low, and that of an oxide of Al and Ti 1.5 eV too high. So a change in the barrier for electrons between insulators was no better than predicting none. Where our DFT code holds a lanthanide's 4f shell in the core, it uses pslibrary's PAW files with an added f projector. That projector was set by agreement with VASP, so a repeat in VASP isn't wholly independent.", "caveats": ["The learned potential treated Nd as La. DFT has Nd with its 4f shell in the core, so the edges leave out any 4f levels.", "By our own rule, a cell is partly crystallised if its cations' strongest Bragg peak is over half a perfect crystal's. Glassy ones have 0.15 to 0.4 of it, and some lie between.", "The hybrid's gaps of these glasses can miss those of real films by about 2 eV either way. Silica's is 9.9 eV against a measured 8.9 (Afanas'ev and Stesmans, 2000), and MgO's barriers on GaN are 2.3 eV for holes and 0.1 for electrons, against a measured 1.2 and 2.8 (Supardan and colleagues, 2019)."], "quench_ps": 13.8, "partly_crystallised": false, "strongest_bragg_peak_of_the_cations": 0.246, "barriers_ev": {"electrons": 1.777, "holes": 0.493}, "r2scan_gap_at_one_k_point_ev": 2.12, "largest_force_left_ev_angstrom": 0.335, "structure_from_learned_potential": {"lattice_angstrom": [[9.567, 5.524, 0.0], [-9.567, 5.524, 0.0], [0.0, 0.0, 47.167]], "sites_fractional": [["Ga", 0.0112, 0.5041, 0.5949], ["Ga", 0.1645, 0.8314, 0.5935], ["Ga", 0.0038, 0.9978, 0.5945], ["Ga", 0.1651, 0.3335, 0.596], ["Ga", 0.3366, 0.6775, 0.5961], ["Ga", 0.331, 0.1667, 0.585], ["Ga", 0.4963, 0.5014, 0.5989], ["Ga", 0.6678, 0.8353, 0.5875], ["Ga", 0.4991, 0.0075, 0.5952], ["Ga", 0.6717, 0.3379, 0.5957], ["Ga", 0.8339, 0.6669, 0.5944], ["Ga", 0.8341, 0.1727, 0.5975], ["N", 0.1721, 0.6712, 0.5801], ["N", 0.3298, 0.9987, 0.5794], ["N", 0.1645, 0.1678, 0.58], ["N", 0.3337, 0.5054, 0.5833], ["N", 0.5036, 0.8418, 0.5811], ["N", 0.5005, 0.3371, 0.5823], ["N", 0.6629, 0.664, 0.5818], ["N", 0.8367, 0.0039, 0.5825], ["N", 0.6678, 0.1697, 0.5818], ["N", 0.8387, 0.5023, 0.5817], ["N", 0.9992, 0.832, 0.5801], ["N", 0.0003, 0.3318, 0.5811], ["Ga", 0.167, 0.6664, 0.5394], ["Ga", 0.3327, 0.9974, 0.5381], ["Ga", 0.1642, 0.1673, 0.5384], ["Ga", 0.3333, 0.5008, 0.5411], ["Ga", 0.4982, 0.8338, 0.5391], ["Ga", 0.5031, 0.3367, 0.5393], ["Ga", 0.6661, 0.6643, 0.5394], ["Ga", 0.8355, 0.003, 0.5396], ["Ga", 0.6675, 0.1672, 0.5404], ["Ga", 0.835, 0.5002, 0.5402], ["Ga", 0.0, 0.8329, 0.5393], ["Ga", 0.9999, 0.3332, 0.5401], ["N", 0.0, 0.5, 0.5262], ["N", 0.1667, 0.8333, 0.5262], ["N", 0.0, 0.0, 0.5262], ["N", 0.1667, 0.3333, 0.5262], ["N", 0.3333, 0.6667, 0.5262], ["N", 0.3333, 0.1667, 0.5262], ["N", 0.5, 0.5, 0.5262], ["N", 0.6667, 0.8333, 0.5262], ["N", 0.5, 0.0, 0.5262], ["N", 0.6667, 0.3333, 0.5262], ["N", 0.8333, 0.6667, 0.5262], ["N", 0.8333, 0.1667, 0.5262], ["Ga", 0.0, 0.5, 0.4847], ["Ga", 0.1667, 0.8333, 0.4847], ["Ga", 0.0, 0.0, 0.4847], ["Ga", 0.1667, 0.3333, 0.4847], ["Ga", 0.3333, 0.6667, 0.4847], ["Ga", 0.3333, 0.1667, 0.4847], ["Ga", 0.5, 0.5, 0.4847], ["Ga", 0.6667, 0.8333, 0.4847], ["Ga", 0.5, 0.0, 0.4847], ["Ga", 0.6667, 0.3333, 0.4847], ["Ga", 0.8333, 0.6667, 0.4847], ["Ga", 0.8333, 0.1667, 0.4847], ["N", 0.1667, 0.6667, 0.4712], ["N", 0.3333, 1.0, 0.4712], ["N", 0.1667, 0.1667, 0.4712], ["N", 0.3333, 0.5, 0.4712], ["N", 0.5, 0.8333, 0.4712], ["N", 0.5, 0.3333, 0.4712], ["N", 0.6667, 0.6667, 0.4712], ["N", 0.8333, 1.0, 0.4712], ["N", 0.6667, 0.1667, 0.4712], ["N", 0.8333, 0.5, 0.4712], ["N", 0.0, 0.8333, 0.4712], ["N", 1.0, 0.3333, 0.4712], ["Ga", 0.1667, 0.6667, 0.4297], ["Ga", 0.3333, 1.0, 0.4297], ["Ga", 0.1667, 0.1667, 0.4297], ["Ga", 0.3333, 0.5, 0.4297], ["Ga", 0.5, 0.8333, 0.4297], ["Ga", 0.5, 0.3333, 0.4297], ["Ga", 0.6667, 0.6667, 0.4297], ["Ga", 0.8333, 1.0, 0.4297], ["Ga", 0.6667, 0.1667, 0.4297], ["Ga", 0.8333, 0.5, 0.4297], ["Ga", 0.0, 0.8333, 0.4297], ["Ga", 1.0, 0.3333, 0.4297], ["N", 0.0, 0.5, 0.4161], ["N", 0.1667, 0.8333, 0.4161], ["N", 0.0, 0.0, 0.4161], ["N", 0.1667, 0.3333, 0.4161], ["N", 0.3333, 0.6667, 0.4161], ["N", 0.3333, 0.1667, 0.4161], ["N", 0.5, 0.5, 0.4161], ["N", 0.6667, 0.8333, 0.4161], ["N", 0.5, 0.0, 0.4161], ["N", 0.6667, 0.3333, 0.4161], ["N", 0.8333, 0.6667, 0.4161], ["N", 0.8333, 0.1667, 0.4161], ["Ga", 0.0, 0.5, 0.3746], ["Ga", 0.1667, 0.8333, 0.3746], ["Ga", 0.0, 0.0, 0.3746], ["Ga", 0.1667, 0.3333, 0.3746], ["Ga", 0.3333, 0.6667, 0.3746], ["Ga", 0.3333, 0.1667, 0.3746], ["Ga", 0.5, 0.5, 0.3746], ["Ga", 0.6667, 0.8333, 0.3746], ["Ga", 0.5, 0.0, 0.3746], ["Ga", 0.6667, 0.3333, 0.3746], ["Ga", 0.8333, 0.6667, 0.3746], ["Ga", 0.8333, 0.1667, 0.3746], ["N", 0.1667, 0.6667, 0.361], ["N", 0.3333, 1.0, 0.361], ["N", 0.1667, 0.1667, 0.361], ["N", 0.3333, 0.5, 0.361], ["N", 0.5, 0.8333, 0.361], ["N", 0.5, 0.3333, 0.361], ["N", 0.6667, 0.6667, 0.361], ["N", 0.8333, 1.0, 0.361], ["N", 0.6667, 0.1667, 0.361], ["N", 0.8333, 0.5, 0.361], ["N", 0.0, 0.8333, 0.361], ["N", 1.0, 0.3333, 0.361], ["H", 0.3333, 1.0, 0.3394], ["H", 0.1667, 0.1667, 0.3394], ["H", 0.3333, 0.5, 0.3394], ["H", 0.5, 0.8333, 0.3394], ["H", 0.6667, 0.6667, 0.3394], ["H", 0.6667, 0.1667, 0.3394], ["H", 0.8333, 0.5, 0.3394], ["H", 0.0, 0.8333, 0.3394], ["H", 1.0, 0.3333, 0.3394], ["Ga", 0.9993, 0.5, 0.9999], ["Ga", 0.166, 0.8339, 0.001], ["Ga", 0.0007, 0.004, 0.0002], ["Ga", 0.1574, 0.3285, 0.9991], ["Ga", 0.3336, 0.6608, 0.0007], ["Ga", 0.3323, 0.1714, 0.9989], ["Ga", 0.5047, 0.5008, 0.0016], ["Ga", 0.6643, 0.8338, 0.9997], ["Ga", 0.4927, 0.9963, 0.0032], ["Ga", 0.665, 0.3347, 0.0017], ["Ga", 0.8326, 0.6659, 0.0017], ["Ga", 0.8293, 0.1654, 0.0015], ["N", 0.1686, 0.6668, 0.0136], ["N", 0.3288, 0.0025, 0.014], ["N", 0.1651, 0.1678, 0.0137], ["N", 0.3314, 0.494, 0.0129], ["N", 0.4976, 0.8308, 0.014], ["N", 0.4994, 0.3326, 0.0144], ["N", 0.6681, 0.6698, 0.0144], ["N", 0.8317, 0.0002, 0.0138], ["N", 0.6613, 0.1652, 0.014], ["N", 0.832, 0.4996, 0.0141], ["N", 0.9995, 0.8345, 0.0134], ["N", 0.995, 0.3328, 0.0139], ["Ga", 0.1671, 0.6667, 0.0551], ["Ga", 0.3322, 0.0009, 0.0554], ["Ga", 0.1668, 0.1671, 0.0549], ["Ga", 0.3327, 0.4986, 0.0548], ["Ga", 0.5, 0.8324, 0.0554], ["Ga", 0.4995, 0.3327, 0.0555], ["Ga", 0.667, 0.6674, 0.0555], ["Ga", 0.8333, 0.9998, 0.0551], ["Ga", 0.6665, 0.1669, 0.0556], ["Ga", 0.8335, 0.4999, 0.0555], ["Ga", 0.0002, 0.834, 0.0551], ["Ga", 0.9999, 0.3335, 0.0551], ["N", 0.0, 0.5, 0.0686], ["N", 0.1667, 0.8333, 0.0686], ["N", 0.0, 0.0, 0.0686], ["N", 0.1667, 0.3333, 0.0686], ["N", 0.3333, 0.6667, 0.0686], ["N", 0.3333, 0.1667, 0.0686], ["N", 0.5, 0.5, 0.0686], ["N", 0.6667, 0.8333, 0.0686], ["N", 0.5, 0.0, 0.0686], ["N", 0.6667, 0.3333, 0.0686], ["N", 0.8333, 0.6667, 0.0686], ["N", 0.8333, 0.1667, 0.0686], ["Ga", 0.0, 0.5, 0.1101], ["Ga", 0.1667, 0.8333, 0.1101], ["Ga", 0.0, 0.0, 0.1101], ["Ga", 0.1667, 0.3333, 0.1101], ["Ga", 0.3333, 0.6667, 0.1101], ["Ga", 0.3333, 0.1667, 0.1101], ["Ga", 0.5, 0.5, 0.1101], ["Ga", 0.6667, 0.8333, 0.1101], ["Ga", 0.5, 0.0, 0.1101], ["Ga", 0.6667, 0.3333, 0.1101], ["Ga", 0.8333, 0.6667, 0.1101], ["Ga", 0.8333, 0.1667, 0.1101], ["N", 0.1667, 0.6667, 0.1237], ["N", 0.3333, 1.0, 0.1237], ["N", 0.1667, 0.1667, 0.1237], ["N", 0.3333, 0.5, 0.1237], ["N", 0.5, 0.8333, 0.1237], ["N", 0.5, 0.3333, 0.1237], ["N", 0.6667, 0.6667, 0.1237], ["N", 0.8333, 1.0, 0.1237], ["N", 0.6667, 0.1667, 0.1237], ["N", 0.8333, 0.5, 0.1237], ["N", 0.0, 0.8333, 0.1237], ["N", 1.0, 0.3333, 0.1237], ["Ga", 0.1667, 0.6667, 0.1652], ["Ga", 0.3333, 1.0, 0.1652], ["Ga", 0.1667, 0.1667, 0.1652], ["Ga", 0.3333, 0.5, 0.1652], ["Ga", 0.5, 0.8333, 0.1652], ["Ga", 0.5, 0.3333, 0.1652], ["Ga", 0.6667, 0.6667, 0.1652], ["Ga", 0.8333, 1.0, 0.1652], ["Ga", 0.6667, 0.1667, 0.1652], ["Ga", 0.8333, 0.5, 0.1652], ["Ga", 0.0, 0.8333, 0.1652], ["Ga", 1.0, 0.3333, 0.1652], ["N", 0.0, 0.5, 0.1788], ["N", 0.1667, 0.8333, 0.1788], ["N", 0.0, 0.0, 0.1788], ["N", 0.1667, 0.3333, 0.1788], ["N", 0.3333, 0.6667, 0.1788], ["N", 0.3333, 0.1667, 0.1788], ["N", 0.5, 0.5, 0.1788], ["N", 0.6667, 0.8333, 0.1788], ["N", 0.5, 0.0, 0.1788], ["N", 0.6667, 0.3333, 0.1788], ["N", 0.8333, 0.6667, 0.1788], ["N", 0.8333, 0.1667, 0.1788], ["Ga", 0.0, 0.5, 0.2203], ["Ga", 0.1667, 0.8333, 0.2203], ["Ga", 0.0, 0.0, 0.2203], ["Ga", 0.1667, 0.3333, 0.2203], ["Ga", 0.3333, 0.6667, 0.2203], ["Ga", 0.3333, 0.1667, 0.2203], ["Ga", 0.5, 0.5, 0.2203], ["Ga", 0.6667, 0.8333, 0.2203], ["Ga", 0.5, 0.0, 0.2203], ["Ga", 0.6667, 0.3333, 0.2203], ["Ga", 0.8333, 0.6667, 0.2203], ["Ga", 0.8333, 0.1667, 0.2203], ["N", 0.1667, 0.6667, 0.2338], ["N", 0.3333, 1.0, 0.2338], ["N", 0.1667, 0.1667, 0.2338], ["N", 0.3333, 0.5, 0.2338], ["N", 0.5, 0.8333, 0.2338], ["N", 0.5, 0.3333, 0.2338], ["N", 0.6667, 0.6667, 0.2338], ["N", 0.8333, 1.0, 0.2338], ["N", 0.6667, 0.1667, 0.2338], ["N", 0.8333, 0.5, 0.2338], ["N", 0.0, 0.8333, 0.2338], ["N", 1.0, 0.3333, 0.2338], ["H", 0.3333, 1.0, 0.2554], ["H", 0.1667, 0.1667, 0.2554], ["H", 0.3333, 0.5, 0.2554], ["H", 0.5, 0.8333, 0.2554], ["H", 0.6667, 0.6667, 0.2554], ["H", 0.6667, 0.1667, 0.2554], ["H", 0.8333, 0.5, 0.2554], ["H", 0.0, 0.8333, 0.2554], ["H", 1.0, 0.3333, 0.2554], ["O", 0.1905, 0.1062, 0.8001], ["Nd", 0.284, 0.5161, 0.6615], ["O", 0.7722, 0.4053, 0.8492], ["Nd", 0.9558, 0.21, 0.9231], ["O", 0.1844, 0.9462, 0.6801], ["O", 0.0164, 0.7084, 0.8647], ["O", 0.0139, 0.3889, 0.891], ["Nd", 0.1809, 0.5862, 0.7947], ["O", 0.0262, 0.9897, 0.6326], ["O", 0.6519, 0.176, 0.8046], ["O", 0.5989, 0.3423, 0.6938], ["O", 0.6703, 0.7172, 0.8565], ["O", 0.3513, 0.1523, 0.7396], ["O", 0.4551, 0.0214, 0.6318], ["Nd", 0.6795, 0.6127, 0.6734], ["O", 0.4283, 0.5365, 0.8284], ["O", 0.8293, 0.9532, 0.9076], ["O", 0.3332, 0.1928, 0.9607], ["Nd", 0.2728, 0.8064, 0.8668], ["Nd", 0.7551, 0.402, 0.7911], ["O", 0.1312, 0.3237, 0.9606], ["O", 0.3942, 0.5505, 0.8896], ["O", 0.8476, 0.5235, 0.9098], ["Hf", 0.0007, 0.8217, 0.6576], ["O", 0.4702, 0.5871, 0.6967], ["O", 0.4275, 0.7477, 0.7926], ["Hf", 0.9462, 0.5069, 0.8716], ["O", 0.8645, 0.863, 0.6805], ["O", 0.8779, 0.1124, 0.7642], ["Nd", 0.3336, 0.4337, 0.9355], ["O", 0.7961, 0.1577, 0.9623], ["O", 0.9981, 0.8345, 0.9183], ["O", 0.2903, 0.7191, 0.6883], ["O", 0.5368, 0.5056, 0.9631], ["O", 0.8338, 0.378, 0.7472], ["O", 0.7389, 0.6425, 0.7262], ["Nd", 0.345, 0.3532, 0.7939], ["Nd", 0.961, 0.1023, 0.809], ["Hf", 0.24, 0.0756, 0.8425], ["O", 0.269, 0.0088, 0.8808], ["O", 0.8403, 0.1837, 0.6363], ["Nd", 0.0322, 0.3214, 0.7368], ["O", 0.4759, 0.9876, 0.963], ["Hf", 0.3286, 0.8035, 0.9423], ["O", 0.0213, 0.3495, 0.6886], ["O", 0.4913, 0.497, 0.6379], ["O", 0.8729, 0.1667, 0.8466], ["Nd", 0.4899, 0.4244, 0.728], ["Nd", 0.224, 0.9338, 0.7757], ["O", 0.3131, 0.4464, 0.7517], ["Nd", 0.546, 0.4736, 0.8662], ["Nd", 0.9046, 0.8265, 0.8726], ["O", 0.8393, 0.6664, 0.9613], ["Hf", 0.6665, 0.4911, 0.9354], ["O", 0.0638, 0.8952, 0.7379], ["O", 0.3509, 0.658, 0.9606], ["O", 0.4453, 0.8896, 0.9089], ["O", 0.8348, 0.6838, 0.6328], ["Nd", 0.9642, 0.6319, 0.7326], ["O", 0.9957, 0.0055, 0.9608], ["O", 0.9313, 0.6396, 0.6821], ["Hf", 0.193, 0.075, 0.7116], ["O", 0.3003, 0.2528, 0.6888], ["Nd", 0.5533, 0.1304, 0.7232], ["O", 0.5228, 0.8639, 0.8523], ["Nd", 0.8746, 0.4085, 0.6612], ["O", 0.0473, 0.0311, 0.8502], ["O", 0.7243, 0.8753, 0.8032], ["O", 0.1571, 0.8168, 0.6328], ["O", 0.1726, 0.6945, 0.9134], ["O", 0.6737, 0.8344, 0.9609], ["Hf", 0.8349, 0.8425, 0.9412], ["O", 0.129, 0.5613, 0.8467], ["O", 0.1309, 0.3512, 0.8079], ["O", 0.6693, 0.3507, 0.6343], ["O", 0.5122, 0.3708, 0.9103], ["O", 0.1717, 0.2445, 0.9048], ["Nd", 0.8342, 0.8921, 0.7298], ["O", 0.3652, 0.2794, 0.8448], ["Nd", 0.3916, 0.7081, 0.7294], ["Nd", 0.627, 0.988, 0.7768], ["O", 0.0522, 0.5066, 0.6324], ["O", 0.9996, 0.5216, 0.9619], ["O", 0.1726, 0.3095, 0.6341], ["O", 0.2829, 0.9347, 0.8254], ["O", 0.6658, 0.3313, 0.9608], ["Nd", 0.5811, 0.7917, 0.8971], ["O", 0.3637, 0.7236, 0.6344], ["O", 0.6961, 0.666, 0.9139], ["O", 0.1488, 0.5729, 0.7441], ["O", 0.5669, 0.404, 0.7768], ["O", 0.411, 0.9382, 0.7524], ["Nd", 0.1805, 0.3854, 0.8609], ["O", 0.6313, 0.9145, 0.7303], ["O", 0.7122, 0.1707, 0.9065], ["O", 0.0336, 0.1133, 0.7142], ["Hf", 0.0044, 0.6606, 0.936], ["Nd", 0.9911, 0.1428, 0.6626], ["Nd", 0.2029, 0.0646, 0.9252], ["O", 0.0381, 0.6773, 0.7825], ["Hf", 0.3245, 0.8644, 0.659], ["O", 0.1751, 0.8317, 0.9608], ["Nd", 0.6772, 0.1465, 0.854], ["Hf", 0.6376, 0.1533, 0.9438], ["O", 0.4518, 0.0365, 0.6851], ["Nd", 0.451, 0.2292, 0.6561], ["Hf", 0.5522, 0.7448, 0.8245]]}, "structure_after_r2scan": {"lattice_angstrom": [[9.567, 5.524, 0.0], [-9.567, 5.524, 0.0], [0.0, 0.0, 47.167]], "sites_fractional": [["Ga", 0.0112, 0.505, 0.5952], ["Ga", 0.1665, 0.832, 0.5946], ["Ga", 0.0038, 0.9963, 0.5961], ["Ga", 0.1667, 0.3373, 0.5966], ["Ga", 0.3369, 0.6785, 0.5962], ["Ga", 0.3317, 0.1671, 0.5865], ["Ga", 0.4991, 0.5031, 0.5984], ["Ga", 0.6689, 0.8364, 0.5884], ["Ga", 0.5004, 0.0079, 0.5968], ["Ga", 0.6754, 0.3396, 0.5966], ["Ga", 0.8357, 0.6674, 0.5944], ["Ga", 0.8385, 0.1725, 0.5986], ["N", 0.1729, 0.6723, 0.5802], ["N", 0.3321, 0.9999, 0.5801], ["N", 0.1649, 0.1684, 0.581], ["N", 0.3363, 0.5072, 0.5829], ["N", 0.505, 0.8435, 0.5813], ["N", 0.5025, 0.3371, 0.5827], ["N", 0.6652, 0.666, 0.5815], ["N", 0.8386, 0.0035, 0.5826], ["N", 0.6701, 0.17, 0.5828], ["N", 0.8394, 0.5029, 0.5814], ["N", 0.0016, 0.8331, 0.5804], ["N", 0.0019, 0.3334, 0.5811], ["Ga", 0.167, 0.6667, 0.5397], ["Ga", 0.3329, 0.9975, 0.5389], ["Ga", 0.164, 0.1673, 0.5393], ["Ga", 0.3333, 0.5011, 0.5412], ["Ga", 0.4986, 0.8343, 0.5396], ["Ga", 0.503, 0.3364, 0.5398], ["Ga", 0.6664, 0.665, 0.5396], ["Ga", 0.8359, 0.0031, 0.5401], ["Ga", 0.6678, 0.1672, 0.5412], ["Ga", 0.835, 0.5002, 0.5403], ["Ga", 0.0005, 0.8332, 0.5398], ["Ga", 0.0001, 0.3334, 0.5405], ["N", 0.0, 0.5, 0.5262], ["N", 0.1667, 0.8333, 0.5262], ["N", 0.0, 0.0, 0.5262], ["N", 0.1667, 0.3333, 0.5262], ["N", 0.3333, 0.6667, 0.5262], ["N", 0.3333, 0.1667, 0.5262], ["N", 0.5, 0.5, 0.5262], ["N", 0.6667, 0.8333, 0.5262], ["N", 0.5, 0.0, 0.5262], ["N", 0.6667, 0.3333, 0.5262], ["N", 0.8333, 0.6667, 0.5262], ["N", 0.8333, 0.1667, 0.5262], ["Ga", 0.0, 0.5, 0.4847], ["Ga", 0.1667, 0.8333, 0.4847], ["Ga", 0.0, 0.0, 0.4847], ["Ga", 0.1667, 0.3333, 0.4847], ["Ga", 0.3333, 0.6667, 0.4847], ["Ga", 0.3333, 0.1667, 0.4847], ["Ga", 0.5, 0.5, 0.4847], ["Ga", 0.6667, 0.8333, 0.4847], ["Ga", 0.5, 0.0, 0.4847], ["Ga", 0.6667, 0.3333, 0.4847], ["Ga", 0.8333, 0.6667, 0.4847], ["Ga", 0.8333, 0.1667, 0.4847], ["N", 0.1667, 0.6667, 0.4712], ["N", 0.3333, 1.0, 0.4712], ["N", 0.1667, 0.1667, 0.4712], ["N", 0.3333, 0.5, 0.4712], ["N", 0.5, 0.8333, 0.4712], ["N", 0.5, 0.3333, 0.4712], ["N", 0.6667, 0.6667, 0.4712], ["N", 0.8333, 1.0, 0.4712], ["N", 0.6667, 0.1667, 0.4712], ["N", 0.8333, 0.5, 0.4712], ["N", 0.0, 0.8333, 0.4712], ["N", 1.0, 0.3333, 0.4712], ["Ga", 0.1667, 0.6667, 0.4297], ["Ga", 0.3333, 1.0, 0.4297], ["Ga", 0.1667, 0.1667, 0.4297], ["Ga", 0.3333, 0.5, 0.4297], ["Ga", 0.5, 0.8333, 0.4297], ["Ga", 0.5, 0.3333, 0.4297], ["Ga", 0.6667, 0.6667, 0.4297], ["Ga", 0.8333, 1.0, 0.4297], ["Ga", 0.6667, 0.1667, 0.4297], ["Ga", 0.8333, 0.5, 0.4297], ["Ga", 0.0, 0.8333, 0.4297], ["Ga", 1.0, 0.3333, 0.4297], ["N", 0.0, 0.5, 0.4161], ["N", 0.1667, 0.8333, 0.4161], ["N", 0.0, 0.0, 0.4161], ["N", 0.1667, 0.3333, 0.4161], ["N", 0.3333, 0.6667, 0.4161], ["N", 0.3333, 0.1667, 0.4161], ["N", 0.5, 0.5, 0.4161], ["N", 0.6667, 0.8333, 0.4161], ["N", 0.5, 0.0, 0.4161], ["N", 0.6667, 0.3333, 0.4161], ["N", 0.8333, 0.6667, 0.4161], ["N", 0.8333, 0.1667, 0.4161], ["Ga", 0.0, 0.5, 0.3746], ["Ga", 0.1667, 0.8333, 0.3746], ["Ga", 0.0, 0.0, 0.3746], ["Ga", 0.1667, 0.3333, 0.3746], ["Ga", 0.3333, 0.6667, 0.3746], ["Ga", 0.3333, 0.1667, 0.3746], ["Ga", 0.5, 0.5, 0.3746], ["Ga", 0.6667, 0.8333, 0.3746], ["Ga", 0.5, 0.0, 0.3746], ["Ga", 0.6667, 0.3333, 0.3746], ["Ga", 0.8333, 0.6667, 0.3746], ["Ga", 0.8333, 0.1667, 0.3746], ["N", 0.1667, 0.6667, 0.361], ["N", 0.3333, 1.0, 0.361], ["N", 0.1667, 0.1667, 0.361], ["N", 0.3333, 0.5, 0.361], ["N", 0.5, 0.8333, 0.361], ["N", 0.5, 0.3333, 0.361], ["N", 0.6667, 0.6667, 0.361], ["N", 0.8333, 1.0, 0.361], ["N", 0.6667, 0.1667, 0.361], ["N", 0.8333, 0.5, 0.361], ["N", 0.0, 0.8333, 0.361], ["N", 1.0, 0.3333, 0.361], ["H", 0.3333, 1.0, 0.3394], ["H", 0.1667, 0.1667, 0.3394], ["H", 0.3333, 0.5, 0.3394], ["H", 0.5, 0.8333, 0.3394], ["H", 0.6667, 0.6667, 0.3394], ["H", 0.6667, 0.1667, 0.3394], ["H", 0.8333, 0.5, 0.3394], ["H", 0.0, 0.8333, 0.3394], ["H", 1.0, 0.3333, 0.3394], ["Ga", 0.9985, 0.4994, 0.9999], ["Ga", 0.1652, 0.833, 0.0002], ["Ga", 0.999, 0.0024, 0.9991], ["Ga", 0.1551, 0.3268, 0.9983], ["Ga", 0.3329, 0.6584, 0.9999], ["Ga", 0.3304, 0.1707, 0.9978], ["Ga", 0.504, 0.4992, 0.0004], ["Ga", 0.663, 0.8321, 0.9992], ["Ga", 0.4923, 0.9959, 0.0024], ["Ga", 0.6638, 0.3311, 0.0003], ["Ga", 0.8311, 0.6637, 0.0009], ["Ga", 0.8283, 0.1639, 0.0004], ["N", 0.1689, 0.6667, 0.0133], ["N", 0.3283, 0.0021, 0.0135], ["N", 0.1629, 0.166, 0.0133], ["N", 0.3306, 0.492, 0.0125], ["N", 0.4965, 0.8297, 0.0136], ["N", 0.4991, 0.3309, 0.0138], ["N", 0.6668, 0.6679, 0.0139], ["N", 0.8309, 0.9991, 0.0132], ["N", 0.6614, 0.1638, 0.0137], ["N", 0.8298, 0.4972, 0.0138], ["N", 0.9984, 0.8331, 0.0129], ["N", 0.9934, 0.3313, 0.0136], ["Ga", 0.1673, 0.6669, 0.0547], ["Ga", 0.3321, 0.001, 0.0549], ["Ga", 0.1664, 0.1668, 0.0544], ["Ga", 0.3326, 0.4982, 0.0544], ["Ga", 0.4998, 0.8324, 0.055], ["Ga", 0.4995, 0.3325, 0.0548], ["Ga", 0.6667, 0.667, 0.055], ["Ga", 0.8333, 0.9998, 0.0546], ["Ga", 0.6665, 0.1668, 0.0552], ["Ga", 0.8328, 0.4995, 0.055], ["Ga", 1.0, 0.8338, 0.0547], ["Ga", 0.9996, 0.3331, 0.0548], ["N", 0.0, 0.5, 0.0686], ["N", 0.1667, 0.8333, 0.0686], ["N", 0.0, 0.0, 0.0686], ["N", 0.1667, 0.3333, 0.0686], ["N", 0.3333, 0.6667, 0.0686], ["N", 0.3333, 0.1667, 0.0686], ["N", 0.5, 0.5, 0.0686], ["N", 0.6667, 0.8333, 0.0686], ["N", 0.5, 0.0, 0.0686], ["N", 0.6667, 0.3333, 0.0686], ["N", 0.8333, 0.6667, 0.0686], ["N", 0.8333, 0.1667, 0.0686], ["Ga", 0.0, 0.5, 0.1101], ["Ga", 0.1667, 0.8333, 0.1101], ["Ga", 0.0, 0.0, 0.1101], ["Ga", 0.1667, 0.3333, 0.1101], ["Ga", 0.3333, 0.6667, 0.1101], ["Ga", 0.3333, 0.1667, 0.1101], ["Ga", 0.5, 0.5, 0.1101], ["Ga", 0.6667, 0.8333, 0.1101], ["Ga", 0.5, 0.0, 0.1101], ["Ga", 0.6667, 0.3333, 0.1101], ["Ga", 0.8333, 0.6667, 0.1101], ["Ga", 0.8333, 0.1667, 0.1101], ["N", 0.1667, 0.6667, 0.1237], ["N", 0.3333, 1.0, 0.1237], ["N", 0.1667, 0.1667, 0.1237], ["N", 0.3333, 0.5, 0.1237], ["N", 0.5, 0.8333, 0.1237], ["N", 0.5, 0.3333, 0.1237], ["N", 0.6667, 0.6667, 0.1237], ["N", 0.8333, 1.0, 0.1237], ["N", 0.6667, 0.1667, 0.1237], ["N", 0.8333, 0.5, 0.1237], ["N", 0.0, 0.8333, 0.1237], ["N", 1.0, 0.3333, 0.1237], ["Ga", 0.1667, 0.6667, 0.1652], ["Ga", 0.3333, 1.0, 0.1652], ["Ga", 0.1667, 0.1667, 0.1652], ["Ga", 0.3333, 0.5, 0.1652], ["Ga", 0.5, 0.8333, 0.1652], ["Ga", 0.5, 0.3333, 0.1652], ["Ga", 0.6667, 0.6667, 0.1652], ["Ga", 0.8333, 1.0, 0.1652], ["Ga", 0.6667, 0.1667, 0.1652], ["Ga", 0.8333, 0.5, 0.1652], ["Ga", 0.0, 0.8333, 0.1652], ["Ga", 1.0, 0.3333, 0.1652], ["N", 0.0, 0.5, 0.1788], ["N", 0.1667, 0.8333, 0.1788], ["N", 0.0, 0.0, 0.1788], ["N", 0.1667, 0.3333, 0.1788], ["N", 0.3333, 0.6667, 0.1788], ["N", 0.3333, 0.1667, 0.1788], ["N", 0.5, 0.5, 0.1788], ["N", 0.6667, 0.8333, 0.1788], ["N", 0.5, 0.0, 0.1788], ["N", 0.6667, 0.3333, 0.1788], ["N", 0.8333, 0.6667, 0.1788], ["N", 0.8333, 0.1667, 0.1788], ["Ga", 0.0, 0.5, 0.2203], ["Ga", 0.1667, 0.8333, 0.2203], ["Ga", 0.0, 0.0, 0.2203], ["Ga", 0.1667, 0.3333, 0.2203], ["Ga", 0.3333, 0.6667, 0.2203], ["Ga", 0.3333, 0.1667, 0.2203], ["Ga", 0.5, 0.5, 0.2203], ["Ga", 0.6667, 0.8333, 0.2203], ["Ga", 0.5, 0.0, 0.2203], ["Ga", 0.6667, 0.3333, 0.2203], ["Ga", 0.8333, 0.6667, 0.2203], ["Ga", 0.8333, 0.1667, 0.2203], ["N", 0.1667, 0.6667, 0.2338], ["N", 0.3333, 1.0, 0.2338], ["N", 0.1667, 0.1667, 0.2338], ["N", 0.3333, 0.5, 0.2338], ["N", 0.5, 0.8333, 0.2338], ["N", 0.5, 0.3333, 0.2338], ["N", 0.6667, 0.6667, 0.2338], ["N", 0.8333, 1.0, 0.2338], ["N", 0.6667, 0.1667, 0.2338], ["N", 0.8333, 0.5, 0.2338], ["N", 0.0, 0.8333, 0.2338], ["N", 1.0, 0.3333, 0.2338], ["H", 0.3333, 1.0, 0.2554], ["H", 0.1667, 0.1667, 0.2554], ["H", 0.3333, 0.5, 0.2554], ["H", 0.5, 0.8333, 0.2554], ["H", 0.6667, 0.6667, 0.2554], ["H", 0.6667, 0.1667, 0.2554], ["H", 0.8333, 0.5, 0.2554], ["H", 0.0, 0.8333, 0.2554], ["H", 1.0, 0.3333, 0.2554], ["O", 0.1922, 0.0922, 0.7993], ["Nd", 0.3178, 0.5332, 0.6606], ["O", 0.7876, 0.381, 0.8471], ["Nd", 0.9552, 0.1996, 0.9229], ["O", 0.1712, 0.893, 0.6852], ["O", 0.0135, 0.696, 0.8643], ["O", 0.0214, 0.3875, 0.8934], ["Nd", 0.1994, 0.5697, 0.7938], ["O", 0.0212, 0.981, 0.634], ["O", 0.6756, 0.1589, 0.806], ["O", 0.6009, 0.3605, 0.695], ["O", 0.6559, 0.6925, 0.8559], ["O", 0.3639, 0.1846, 0.7371], ["O", 0.4578, 0.0232, 0.6335], ["Nd", 0.685, 0.5885, 0.6721], ["O", 0.4034, 0.5255, 0.8269], ["O", 0.8164, 0.9406, 0.906], ["O", 0.3251, 0.1932, 0.9597], ["Nd", 0.2698, 0.7995, 0.8675], ["Nd", 0.7619, 0.3784, 0.7936], ["O", 0.1249, 0.3188, 0.9601], ["O", 0.3876, 0.5325, 0.891], ["O", 0.8454, 0.5154, 0.9094], ["Hf", 0.9985, 0.8079, 0.6587], ["O", 0.4827, 0.573, 0.6974], ["O", 0.4344, 0.7522, 0.7919], ["Hf", 0.9521, 0.4967, 0.8713], ["O", 0.862, 0.8386, 0.6824], ["O", 0.8751, 0.074, 0.7624], ["Nd", 0.3273, 0.4093, 0.9353], ["O", 0.7932, 0.1513, 0.9612], ["O", 0.9903, 0.8262, 0.9175], ["O", 0.3096, 0.7162, 0.6885], ["O", 0.5329, 0.4982, 0.962], ["O", 0.8069, 0.3271, 0.7478], ["O", 0.7783, 0.6394, 0.7345], ["Nd", 0.3423, 0.3364, 0.7939], ["Nd", 0.9692, 0.0879, 0.8072], ["Hf", 0.2276, 0.0577, 0.8434], ["O", 0.2597, 0.998, 0.8819], ["O", 0.8563, 0.1823, 0.6367], ["Nd", 0.006, 0.2958, 0.7384], ["O", 0.4749, 0.986, 0.9626], ["Hf", 0.3265, 0.7986, 0.9421], ["O", 0.0048, 0.3259, 0.691], ["O", 0.5026, 0.5084, 0.6373], ["O", 0.9335, 0.19, 0.847], ["Nd", 0.5458, 0.4637, 0.7354], ["Nd", 0.2371, 0.9222, 0.7783], ["O", 0.3682, 0.4823, 0.7563], ["Nd", 0.5174, 0.4569, 0.8666], ["Nd", 0.8881, 0.8005, 0.8727], ["O", 0.8357, 0.6615, 0.9608], ["Hf", 0.6638, 0.482, 0.9342], ["O", 0.0837, 0.8898, 0.7396], ["O", 0.3477, 0.6517, 0.96], ["O", 0.4488, 0.8844, 0.9098], ["O", 0.8358, 0.6793, 0.6325], ["Nd", 0.9949, 0.646, 0.7322], ["O", 0.99, 0.9996, 0.9595], ["O", 0.9225, 0.6164, 0.6814], ["Hf", 0.2035, 0.0632, 0.7115], ["O", 0.2594, 0.188, 0.6772], ["Nd", 0.5566, 0.1631, 0.7273], ["O", 0.5059, 0.8417, 0.8549], ["Nd", 0.8838, 0.3954, 0.6617], ["O", 0.0265, 0.9845, 0.8461], ["O", 0.7238, 0.8972, 0.8116], ["O", 0.1648, 0.8227, 0.6334], ["O", 0.1725, 0.6936, 0.9131], ["O", 0.6693, 0.8283, 0.9605], ["Hf", 0.8277, 0.8348, 0.94], ["O", 0.1316, 0.5504, 0.8459], ["O", 0.1205, 0.3296, 0.7984], ["O", 0.6806, 0.3577, 0.6352], ["O", 0.5096, 0.3588, 0.9098], ["O", 0.1634, 0.2224, 0.905], ["Nd", 0.8503, 0.882, 0.7304], ["O", 0.331, 0.2674, 0.8454], ["Nd", 0.3988, 0.6828, 0.7304], ["Nd", 0.6329, 0.9715, 0.7752], ["O", 0.0517, 0.5109, 0.6323], ["O", 0.0, 0.5235, 0.9622], ["O", 0.184, 0.3282, 0.6345], ["O", 0.287, 0.9294, 0.8271], ["O", 0.6628, 0.3202, 0.9594], ["Nd", 0.5694, 0.7719, 0.8976], ["O", 0.3677, 0.7257, 0.6339], ["O", 0.6931, 0.6575, 0.9131], ["O", 0.1419, 0.5384, 0.7445], ["O", 0.5717, 0.383, 0.7808], ["O", 0.4358, 0.9651, 0.7533], ["Nd", 0.1672, 0.3672, 0.8603], ["O", 0.628, 0.8442, 0.7359], ["O", 0.7197, 0.1637, 0.9044], ["O", 0.0469, 0.1034, 0.7144], ["Hf", 0.001, 0.655, 0.9351], ["Nd", 0.026, 0.1546, 0.6643], ["Nd", 0.1908, 0.0474, 0.9253], ["O", 0.0748, 0.684, 0.781], ["Hf", 0.3253, 0.8657, 0.6625], ["O", 0.1739, 0.8328, 0.96], ["Nd", 0.7174, 0.1351, 0.8528], ["Hf", 0.6367, 0.1436, 0.9412], ["O", 0.4481, 0.0464, 0.6878], ["Nd", 0.4658, 0.2232, 0.6579], ["Hf", 0.5436, 0.7378, 0.8258]]}, "definitions": "The barrier for holes is the channel's valence edge less the insulator's, and that for electrons is the insulator's conduction edge less the channel's. By our own rule, the glass's valence edge passes over one filled level for every 20 anions, which in oxides usually puts it 0.2 to 0.7 eV under the highest, and with nitrogen can put it further. Its conduction edge passes over up to as many empty levels that are spread over fewer than ten atoms.", "run_times": ["r²SCAN and HSE06 on the channel's crystal in our DFT code (4 atoms): 11 s on 16 vCPUs (Intel Xeon).", "melt, quench and vibrations of the glass with PET-MAD, 6 runs (98 atoms): 1,223 to 2,092 s each on 4 vCPUs (AMD EPYC, Intel Xeon).", "r²SCAN relaxation of the glass in our DFT code, 6 runs (98 atoms): 242 to 1,511 s each on 16 vCPUs (Intel Xeon).", "levels of the glass in our DFT code, once with HSE06 and twice with dielectric-dependent PBE0, 6 runs (98 atoms): 516 to 1,019 s each on 16 vCPUs (Intel Xeon).", "melt and quench of the insulator on the channel with PET-MAD, 10 runs (275 atoms): 570 to 1,276 s each on 16 vCPUs (AMD EPYC, Intel Xeon).", "r²SCAN relaxation of the stack in our DFT code, 10 runs (365 atoms): 674 to 1,473 s each on 16 vCPUs (Intel Xeon)."]}